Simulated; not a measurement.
{"material": "amorphous Ge₃₅Sb₃₄Te₃₁", "family": "selector and phase-change alloys", "design": {"base": "Sb", "second": "Te", "second_percent": 31, "third": "Ge", "third_percent": 35, "fourth": null, "fourth_percent": 0}, "nominal_atomic_percent": {"Ge": 35.0, "Sb": 34.0, "Te": 31.0}, "method": "One cell of this glass, which learned potentials quenched from the melt and DFT then relaxed. One cell's values scatter about the glass's. The melts were cooled under a load, which was chosen to bring six trial glasses near their measured densities. So fast a quench leaves more disorder than a real glass has, and the composition may really crystallise or unmix. VASP then calculated the cells in r²SCAN+rVV10 at one k-point, without spin. A cell counts as relaxed if no force is over 0.15 eV/Å. A learned potential proposes how the ions follow a strain or a field, and directions in which it slides are pinned. That can leave one cell's modulus a fifth too high. The moduli are Voigt's averages, an upper bound. Neighbours are counted within 0.4 Å of the sum of their covalent radii but not across four-membered rings, and their means are over the atoms. The mean bond length averages each kind of bond's median. The formation energy is from the elements' crystals and molecules, whose runs had their own cutoff and k-meshes, with no correction. The electrons' responses are plain r²SCAN's. The spectrum is of independent electrons on a finer mesh, with the empty bands raised by HSE06's shift. Tauc's line is fitted where α is 100,000 to 400,000 per cm. The index is at 1550 nm, from that spectrum alone. The index leaves out the defects' absorption, below the Tauc gap or under 0.25 eV in r²SCAN. A nearly gapless cell's index can be a fifth from the others'.", "check_against_measurements": {"summary": "Against measurements on chalcogenide films and glasses, this method's mean error, and its root-mean-square error in a change, were: density 3% low and 4% (32 cases, and 1 with no value); Young's modulus 14% low and 20% (32 cases); index 7% high and 11% (18 cases); dielectric constant κ 4% high and 24% (8 cases, and 2 with no value); Tauc gap 22% low and 29% (27 cases). Over amorphous materials of all sorts, they were 1% high and 2% for 50 bond lengths, and 1% high and 13% for 53 coordination numbers. Between like materials the Tauc gap did no better than predicting no change. There were too few cases to judge dielectric constant κ. No formation energy or thermal conductivity was compared.", "properties": {"density": {"bar": "met", "least_change_taken_as_resolved": "10%"}, "Young's modulus": {"bar": "missed, with an error in a change of 20%, against a bar of 13% and 44% for predicting no change", "least_change_taken_as_resolved": "22%"}, "refractive index": {"bar": "missed, with an error in a change of 11%, against a bar of 3.5% and 22% for predicting no change", "least_change_taken_as_resolved": "13%"}, "mean bond length": {"bar": "missed, with an error in a change of 2.7% among films, against a bar of 2% and 22% for predicting no change", "least_change_taken_as_resolved": "4%"}, "mean coordination number": {"bar": "missed, with an error in a change of 13% (15% among films), against a bar of 10% and 69% for predicting no change", "least_change_taken_as_resolved": "17%"}}, "failed": {"Tauc gap, between like materials": "an error in a change of 29%, against a bar of 9% and 24% for predicting no change"}}, "atoms_in_the_cell": {"Ge": 35, "Sb": 34, "Te": 31}, "density_g_per_cm3": 5.772, "youngs_modulus_gpa": 34.791, "mean_coordination": 3.16, "mean_bond_length_angstrom": 2.729, "formation_energy_ev_per_atom": 0.092, "refractive_index": 5.505, "tauc_gap_ev": 0.256, "bulk_modulus_gpa": 23.836, "shear_modulus_gpa": 13.842, "hse06_gap_between_levels_at_gamma_ev": 0.333, "failures": ["It gave no response to a field. Its gap in r²SCAN is under 0.25 eV, which is too narrow for a finite field."], "structure_from_the_learned_potential": {"cubic_cell_side_angstrom": 14.448, "positions_angstrom": {"Ge": [[2.809, 4.32, 9.715], [3.824, 0.132, 14.067], [7.887, 8.234, 13.974], [1.983, 10.261, 11.131], [2.646, 3.099, 11.908], [13.812, 1.643, 13.923], [5.626, 8.999, 13.541], [2.366, 4.442, 14.0], [5.624, 11.333, 12.733], [2.57, 7.886, 11.614], [4.102, 3.549, 1.225], [10.497, 10.995, 13.324], [14.352, 8.526, 6.492], [5.359, 6.651, 7.771], [11.294, 8.805, 12.541], [3.976, 1.14, 7.733], [1.592, 6.485, 9.793], [14.333, 10.722, 7.621], [11.931, 7.176, 14.277], [12.189, 4.982, 5.824], [3.106, 14.01, 3.883], [14.44, 7.576, 0.256], [11.859, 5.314, 10.703], [14.256, 13.515, 3.539], [12.995, 5.29, 3.526], [10.952, 4.315, 2.422], [14.21, 10.618, 10.086], [2.674, 5.477, 5.534], [12.991, 8.615, 10.801], [5.194, 4.757, 9.407], [13.026, 13.952, 8.685], [2.282, 6.978, 13.89], [5.761, 14.25, 1.054], [12.385, 12.154, 7.032], [8.19, 6.586, 1.405]], "Sb": [[8.668, 4.551, 3.818], [5.174, 7.959, 11.145], [9.351, 4.997, 11.548], [6.472, 13.792, 9.64], [10.088, 0.577, 0.339], [13.963, 6.111, 7.599], [8.543, 0.095, 11.551], [11.77, 2.287, 5.902], [7.337, 8.526, 4.801], [0.2, 3.274, 2.812], [7.217, 8.583, 7.679], [10.034, 5.089, 0.001], [8.883, 10.314, 0.843], [3.871, 8.481, 1.043], [9.877, 6.336, 5.757], [6.842, 13.088, 4.947], [2.065, 12.108, 7.045], [9.819, 11.989, 10.92], [6.695, 2.034, 2.352], [8.989, 7.887, 11.524], [9.879, 11.102, 7.386], [3.166, 12.398, 12.497], [3.607, 10.545, 9.02], [2.445, 11.176, 0.632], [2.989, 7.974, 7.89], [14.071, 6.371, 11.771], [2.084, 8.266, 5.015], [2.454, 1.103, 1.658], [14.218, 4.173, 0.111], [0.251, 13.866, 0.836], [14.424, 7.539, 2.925], [8.892, 2.523, 5.897], [11.383, 1.661, 8.73], [13.019, 10.066, 2.956]], "Te": [[8.805, 4.84, 7.88], [8.023, 2.789, 14.405], [5.323, 5.613, 5.4], [12.851, 12.724, 11.051], [7.49, 13.045, 13.831], [11.803, 12.576, 0.514], [4.969, 1.085, 5.138], [11.916, 13.065, 4.608], [5.457, 12.121, 2.526], [14.402, 10.149, 14.153], [5.376, 10.096, 6.108], [11.535, 1.61, 12.604], [10.709, 8.357, 1.922], [1.161, 11.223, 3.825], [5.767, 5.3, 11.891], [13.305, 3.422, 9.709], [1.246, 14.061, 8.938], [8.602, 13.719, 7.678], [6.19, 2.505, 8.574], [11.765, 1.83, 2.383], [2.486, 5.002, 2.902], [1.005, 1.059, 11.955], [5.616, 5.818, 0.941], [12.025, 8.95, 5.401], [11.657, 7.296, 8.856], [4.911, 1.844, 12.4], [2.143, 3.165, 7.461], [9.078, 10.857, 4.59], [8.729, 0.317, 3.607], [0.916, 0.742, 5.133], [6.91, 11.023, 10.434]]}}, "structure_relaxed_by_dft": {"cubic_cell_side_angstrom": 14.519, "positions_angstrom": {"Ge": [[2.927, 4.336, 9.745], [3.712, 0.141, 14.105], [7.841, 8.322, 14.068], [1.967, 10.304, 11.159], [2.757, 3.186, 11.973], [13.965, 1.647, 13.917], [5.582, 9.107, 13.603], [2.45, 4.506, 14.08], [5.603, 11.451, 12.761], [2.537, 7.928, 11.643], [4.165, 3.579, 1.302], [10.586, 11.06, 13.375], [14.403, 8.472, 6.443], [5.442, 6.649, 7.769], [11.284, 8.815, 12.548], [4.168, 1.016, 7.918], [1.603, 6.45, 9.848], [14.389, 10.656, 7.623], [11.9, 7.232, 14.334], [12.186, 5.016, 5.807], [3.112, 14.088, 4.058], [14.431, 7.558, 0.209], [11.815, 5.274, 10.752], [14.342, 13.62, 3.578], [13.124, 5.331, 3.538], [11.031, 4.395, 2.421], [14.262, 10.58, 10.1], [2.616, 5.558, 5.589], [13.032, 8.568, 10.844], [5.325, 4.812, 9.491], [13.085, 13.951, 8.643], [2.246, 7.024, 13.928], [5.668, 14.4, 1.071], [12.45, 12.146, 7.013], [8.12, 6.722, 1.493]], "Sb": [[8.702, 4.604, 3.845], [5.138, 8.019, 11.205], [9.27, 5.063, 11.694], [6.615, 13.862, 9.737], [10.195, 0.576, 0.312], [14.0, 6.059, 7.59], [8.684, 0.027, 11.681], [11.802, 2.288, 5.881], [7.295, 8.623, 4.779], [0.297, 3.294, 2.837], [7.297, 8.62, 7.657], [9.95, 5.192, 0.048], [8.923, 10.424, 0.806], [3.809, 8.59, 1.003], [9.867, 6.395, 5.782], [6.804, 13.22, 5.027], [2.077, 12.039, 7.04], [10.005, 12.042, 10.947], [6.68, 2.055, 2.397], [8.941, 7.96, 11.593], [9.922, 11.144, 7.387], [3.107, 12.474, 12.47], [3.6, 10.532, 9.051], [2.422, 11.229, 0.573], [3.029, 7.961, 7.972], [14.112, 6.276, 11.761], [2.221, 8.349, 5.17], [2.503, 1.15, 1.772], [14.359, 4.153, 0.14], [0.268, 13.983, 0.852], [0.022, 7.542, 2.884], [8.911, 2.55, 5.914], [11.444, 1.602, 8.734], [13.159, 10.104, 2.886]], "Te": [[8.852, 4.844, 7.917], [8.064, 2.783, 0.032], [5.314, 5.678, 5.348], [12.911, 12.779, 11.066], [7.456, 13.114, 13.888], [11.958, 12.667, 0.477], [5.0, 1.182, 5.261], [11.973, 13.123, 4.605], [5.402, 12.294, 2.589], [14.445, 10.181, 14.186], [5.432, 10.219, 6.233], [11.624, 1.73, 12.681], [10.794, 8.492, 1.903], [1.211, 11.356, 3.789], [5.792, 5.349, 12.055], [13.335, 3.394, 9.801], [1.218, 13.91, 8.994], [8.7, 13.77, 7.714], [6.344, 2.508, 8.74], [11.766, 1.873, 2.443], [2.518, 5.112, 2.896], [1.069, 1.164, 11.917], [5.707, 5.781, 0.768], [12.085, 8.973, 5.333], [11.726, 7.28, 8.866], [4.962, 1.827, 12.464], [2.314, 2.96, 7.612], [9.1, 10.951, 4.616], [8.73, 0.318, 3.615], [0.857, 0.743, 5.305], [6.984, 11.058, 10.529]]}}, "run_times": ["melt and quench on a learned NEP in LAMMPS, and an anneal on PET-MAD-S 1.6, 6 runs (100 atoms): 1,434 to 1,526 s each on 4 vCPUs (AMD EPYC).", "r²SCAN+rVV10 relaxation in VASP, 6 runs (100 atoms): 284 to 970 s each on 16 vCPUs (AMD EPYC, Intel Xeon).", "r²SCAN response to a field in VASP, with no result, 3 runs: 97 to 147 s each on 16 vCPUs (AMD EPYC).", "r²SCAN+rVV10 elastic constants in VASP, 6 runs (100 atoms): 573 to 1,392 s each on 16 vCPUs (AMD EPYC, Intel Xeon).", "HSE06 levels in VASP, 4 runs (100 atoms): 154 to 247 s each on 16 vCPUs (AMD EPYC, Intel Xeon).", "r²SCAN optical spectrum in VASP, 4 runs (100 atoms): 377 to 943 s each on 16 vCPUs (AMD EPYC).", "r²SCAN response to a field in VASP (100 atoms): 2,723 s on 16 vCPUs (Intel Xeon).", "r²SCAN+rVV10 force constants in VASP (100 atoms): 447 s on 16 vCPUs (Intel Xeon)."]}